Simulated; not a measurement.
{"formula": "YTiGe", "space_group": "I4/mmm", "property": "plasma frequency and Fermi velocity", "method": {"name": "r²SCAN", "program": "The DFT code and BoltzTraP2 26.3.1", "known_error": "In our tests on 28 metals, its plasma frequencies missed the measured ones by 13% in the median and were mostly too high, most of all in the magnets Fe and FeSn, at 1.7 and 2.6 times the measured."}, "notes": ["BoltzTraP2 interpolated the bands from 161 irreducible k-points. The sums over the Fermi surface are at 300 K, without spin–orbit coupling. The plasma frequency is Drude's, unscreened. All electrons are taken to have one mean free path λ, which isn't calculated. Correlations that make electrons heavier are left out.", "These are the figures of the magnetic order that is given, and can change much with that order.", "The remaining notes are on the crystal's structure and ground state.", "r²SCAN can give a metal moments that are too large, or that the real one lacks, and can choose the wrong order."], "structure": {"cell": {"a": 4.057, "c": 15.437}, "sites": [["Y", "4e", 0, 0, 0.1745], ["Ti", "4c", 0, 0.5, 0], ["Ge", "4e", 0, 0, 0.378]], "relaxed_in": "r²SCAN", "starting_structure": "a calculated one from the Materials Project"}, "values": {"plasma_frequency_eV": 2.58, "rms_fermi_velocity_1e5_m_per_s": 3.43, "resistivity_times_mean_free_path_1e-16_ohm_m2": 27.8, "lowest_plasma_frequency_eV": 1.77, "highest_plasma_frequency_eV": 2.91, "resistivity_times_mean_free_path_along_best_axis_1e-16_ohm_m2": 21.9, "resistivity_times_mean_free_path_along_worst_axis_1e-16_ohm_m2": 60.0, "spin_polarisation_of_current_percent": 56}, "ground_state": {"method": "r²SCAN", "program": "dft", "energy_above_hull_meV_per_atom": 0, "magnetic_order": "ferromagnetic"}, "notes_on_the_results": {"notes": ["The plasma frequency is 2.91 eV in the ab plane and 1.77 along c, with a root mean square of 2.58.", "The resistivity times λ is 21.9 × 10⁻¹⁶ Ω m² in the ab plane and 60.0 along c, with a harmonic mean of 27.8.", "The mean plasma frequency is 2.28 eV for the majority spin and 1.22 eV for the minority spin, which add in squares. In these sums the two spins have 0.33 and 0.13 states per eV and atom, with root-mean-square velocities of 3.57 and 3.05 × 10⁵ m/s. With one relaxation time, the current's spin polarisation is 56%, in favour of the majority spin."]}, "run_times": {"this_property": ["r²SCAN single point with band energies, 3 runs (6 atoms, 800 k-points, spin-polarised): from 9 s (bands at 65 k-points) to 12 s (bands at 161 k-points) on 16 vCPUs (AMD EPYC), summing to 31 s.", "BoltzTraP2, band interpolation and Boltzmann transport, 2 runs (6 atoms, 10 bands): 5 s (65 irreducible k-points) and 6 s (161 irreducible k-points) on 4 vCPUs (AMD EPYC).", "Together these used 9.0 vCPU-minutes."]}}